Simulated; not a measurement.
{"formula": "Y2MnPt9", "space_group": "P4/mmm", "property": "electric field gradients and quadrupole couplings", "method": {"name": "r²SCAN", "program": "our DFT code", "known_error": "In our tests on 74 crystals, none a known magnet or with a U, 83 quadrupole couplings lay typically 10% from the measured ones, but small ones can be far off, and in four salts with nearly degenerate d orbitals Fe's Mössbauer splittings were mostly 1.6 to 3 times too large."}, "notes": ["The gradients are for atoms at rest. Vzz is the tensor's principal value of largest size. A coupling is the size of eQVzz/h, for the isotope's tabulated quadrupole moment Q (Stone, IAEA, INDC(NDS)-0833, 2021). A site's number counts its element's sites in the structure's order. The gradients are calculated with harder PAW data than usual, which can change the gradients at elements other than Pt by about a tenth.", "Spin–orbit coupling is left out, which can move the gradients at and beside Pt. In our tests it moved some heavy elements' by next to nothing, and Bi's in Bi₂Se₃ by over half.", "The gradients are those of the magnetic state, whose order, uneven filling of the orbitals or slight distortion can give a site a gradient or an asymmetry that the structure's symmetry forbids. Where it makes a site's atoms differ, the largest is given. An NQR line leaves out the hyperfine field of that order, which would split it.", "The remaining notes are on the crystal's structure and ground state.", "r²SCAN can give a metal moments that are too large, or that the real one lacks, and can choose the wrong order."], "caution": "Some of these results are doubtful; see the notes after them.", "structure": {"cell": {"a": 4.045, "c": 12.086}, "sites": [["Y", "2g", 0, 0, 0.3282], ["Mn", "1a", 0, 0, 0], ["Pt", "1c", 0.5, 0.5, 0], ["Pt", "2e", 0, 0.5, 0.5], ["Pt", "2h", 0.5, 0.5, 0.328], ["Pt", "4i", 0, 0.5, 0.155]], "relaxed_in": "r²SCAN", "starting_structure": "a calculated one from the Alexandria database"}, "values": {"sites": {"Y": {"Vzz_1e21_V_per_m2": -0.21, "asymmetry": 0.0}, "Mn": {"Vzz_1e21_V_per_m2": -0.27, "asymmetry": 0.0, "isotope": "55Mn", "quadrupole_coupling_size_MHz": 2.17, "highest_NQR_line_MHz": 0.651}}}, "ground_state": {"method": "r²SCAN", "program": "our DFT code", "energy_above_hull_meV_per_atom": 21, "magnetic_order": "ferromagnetic", "kind_of_order_is_decided_in_this_method": false}, "notes_on_the_results": {"notes": ["At Pt1, a coarser mesh of k-points changes the gradient by 21%.", "By Löwdin's projections, Pt2's d orbitals hold 9.01 electrons, and dxy + dx²−y² − (dxz + dyz)/2 − dz² is +0.06, with z along the axis of Vzz; Pt3's d orbitals hold 9.02 electrons, and dxy + dx²−y² − (dxz + dyz)/2 − dz² is +0.06, with z along the axis of Vzz; Pt4's d orbitals hold 9.02 electrons, and dxy + dx²−y² − (dxz + dyz)/2 − dz² is +0.09, with z along the axis of Vzz. These counts move charge from anions to cations, so they compare only between sites with like neighbours, and to about 0.03 electron. A positive imbalance makes Vzz more positive, but uneven p orbitals, which aren't counted, often outweigh it.", "The gradient at Pt1, Pt2, Pt3 and Pt4 is what is left of large parts that cancel. In our repeats of gradients over 0.3 × 10²¹ V/m² that passed our other checks, our DFT code's and VASP's sizes differed by over a quarter at 3 of 36 sites of Pd and 12 of 55 of Pt.", "At Y and Mn, a coarser mesh of k-points may change the gradient by up to a quarter, or by 0.04 × 10²¹ V/m² where it is small.", "The remaining notes are on the crystal's structure and ground state.", "The magnetic order is undecided, since the lowest states are too close to rank with confidence."]}, "run_times": {"this_property": ["Our DFT code, r²SCAN single point with electric field gradients, 2 runs (12 atoms, spin-polarised, 800 eV cutoff): 70 s (432 k-points) and 2.2 min (968 k-points) on 16 vCPUs (AMD EPYC).", "Our DFT code, r²SCAN single point (12 atoms, 512 k-points, spin-polarised): 44 s on 16 vCPUs (AMD EPYC).", "Together these used 66 vCPU-minutes."]}}